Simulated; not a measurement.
{"formula": "FeNi14Pd", "space_group": "Amm2", "property": "band gap", "method": {"name": "HSE06, without phonons or spin–orbit coupling", "program": "dft", "known_error": "In our tests HSE06 closed several narrow gaps, of up to 0.3 eV, and an optical one of 0.75 eV. A zero can also be false where the real crystal has a lower symmetry."}, "notes": ["The remaining notes are on the crystal's structure and ground state.", "r²SCAN puts the magnetic metals Cr, Fe and Co too low in energy beside many of their compounds, so one that has been made can seem unstable, most of all where that element is among its competing phases.", "r²SCAN can give a metal moments that are too large, or that the real one lacks, and can choose the wrong order."], "values": {"band_gap_eV": 0.0}, "structure": {"cell": {"a": 8.146, "b": 4.994, "c": 8.63}, "sites": [["Fe", "2a", 0, 0, 0], ["Ni", "2b", 0.5, 0, 0.1662], ["Ni", "2b", 0.5, 0, 0.6657], ["Ni", "4c", 0.2503, 0, 0.8328], ["Ni", "4c", 0.2556, 0, 0.3297], ["Ni", "4d", 0, 0.2491, 0.2486], ["Ni", "4e", 0.5, 0.2504, 0.9148], ["Ni", "8f", 0.256, 0.2454, 0.083], ["Pd", "2a", 0, 0, 0.4987]], "relaxed_in": "r²SCAN", "starting_structure": "a calculated one from the Alexandria database"}, "ground_state": {"method": "r²SCAN", "program": "dft", "energy_above_hull_meV_per_atom": 51, "band_gap_eV": 0.0, "magnetic_order": "ferromagnetic"}, "notes_on_the_results": {"notes": ["Neither spin has a gap at the Fermi level in HSE06."]}, "run_times": {"this_property": ["HSE06 single point with band energies (16 atoms, 108 k-points, bands at 12 k-points, spin-polarised): 6.4 min on 16 vCPUs (Intel Xeon).", "HSE06 single point (16 atoms, 108 k-points, spin-polarised): 2.2 min on 16 vCPUs (AMD EPYC).", "Together these used 2.3 vCPU-hours."]}}